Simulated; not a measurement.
{"formula": "BaCeTcN4", "space_group": "P2_1/m", "property": "relaxed structure and formation energy", "method": {"name": "r²SCAN", "program": "dft", "known_error": "On compounds other than oxides and halides in our tests, it missed measured formation enthalpies by 0.06 eV per atom and volumes by 1.6% on average. Its competing phases and elements may have used any of our builds. Put on one zero, their energies agreed within 0.13 meV per atom in nine of ten, but about one magnetic run in fifty ended in another state."}, "notes": ["A learned potential took the relaxation's first steps, and DFT finished it. No distortion of lower symmetry was looked for, except any that an order of spins or orbitals brings, so the crystal may be unstable against one.", "The hull is built from a list of measured and predicted phases of these elements, in the same method. Most of those were relaxed by a learned potential and then loosely by DFT, which in a few left the potential's cell as it was.", "In our tests the cohesive energies of 22 transition metals missed by 0.4 eV per atom on average, and a compound carries its elements' errors in proportion.", "The density takes Tc's mass number as 98.", "A label such as N1 counts that element's sites, in the structure's order.", "The formation energy is relative to bcc Ba, fcc Ce, hcp Tc and N₂ molecules.", "Our list of phases has no other structure of this formula, so none was compared.", "r²SCAN leaves the 4f electron of trivalent Ce at the Fermi level, which can make an insulator a metal. A partly filled 4f shell has several states in r²SCAN, and a calculation can end in one that is up to 0.1 eV per atom above the lowest.", "Technetium has no stable isotope, so this crystal is radioactive.", "Beside the open 4f shell of trivalent Ce, Eu or Yb, the gap in r²SCAN usually opens at the 4f levels, and was 4 to 8 times too narrow in our tests on five oxides.", "r²SCAN can choose the wrong magnetic order, or give one to a crystal that really has none.", "The moment on Ce is the spin alone, without the orbital moment, which opposes the spin and is usually larger."], "structure": {"cell": {"a": 6.129, "b": 5.853, "c": 7.412, "beta": 106.5}, "sites": [["Ba", "2e", 0.2189, 0.25, 0.4266], ["Ce", "2e", 0.2841, 0.25, 0.9441], ["Tc", "2e", 0.7464, 0.25, 0.8286], ["N", "2e", 0.9264, 0.25, 0.6727], ["N", "2e", 0.9303, 0.25, 0.0609], ["N", "4f", 0.4453, 0.5073, 0.2046]], "relaxed_in": "r²SCAN", "before_relaxation": {"source": "a calculated one from the Alexandria database", "space_group": "P2_1/m", "cell": {"a": 6.116, "b": 5.865, "c": 7.463, "beta": 106.3}, "sites": [["Ba", "2e", 0.2174, 0.25, 0.4254], ["Ce", "2e", 0.2878, 0.25, 0.9472], ["Tc", "2e", 0.7503, 0.25, 0.8323], ["N", "2e", 0.935, 0.25, 0.6763], ["N", "2e", 0.9411, 0.25, 0.0643], ["N", "4f", 0.45, 0.5067, 0.1968]]}}, "values": {"formation_energy_eV_per_atom": -0.975, "energy_above_hull_meV_per_atom": 0, "cohesive_energy_eV_per_atom": 5.46, "band_gap_eV": 0.16, "gap_is_direct": false, "least_direct_gap_eV": 0.3, "density_g_per_cm3": 5.62, "volume_Å3_per_atom": 18.21, "magnetic_order": "antiferromagnetic", "kind_of_order_is_decided_in_this_method": true, "net_moment_μB_per_formula_unit": 0.0, "dimensions_of_bonding": 3, "is_polar": false, "nearest_neighbours_Å": {"Tc–N": 1.77, "Ce–N": 2.43, "Ba–N": 2.78}, "neighbours": {"Ba": "8 N at 2.78 to 3.24 Å", "Ce": "8 N (6 at 2.43 to 2.65 and 2 at 3.20 Å), 4 Tc (1 at 3.16, 1 at 3.18 and 2 at 3.41 Å), 2 Ba at 3.71 and 3.74 Å and 2 Ce at 3.87 Å [1 more N at 3.81 Å]", "Tc": "4 N (1 at 1.77, 1 at 1.81 and 2 at 1.82 Å) and 4 Ce (1 at 3.16, 1 at 3.18 and 2 at 3.41 Å) [TcN₄ tetrahedron, angles 103 to 114°]", "N1": "1 Tc at 1.81 Å, 1 Ce at 2.52 Å and 3 Ba (1 at 2.90 and 2 at 3.09 Å)", "N2": "1 Tc at 1.77 Å, 3 Ce (1 at 2.55 and 2 at 3.20 Å) and 1 Ba at 2.78 Å", "N3": "1 Tc at 1.82 Å, 2 Ce at 2.43 and 2.65 Å and 2 Ba at 2.86 and 3.24 Å"}, "shortest_distances_of_other_pairs_Å": {"Ba–Tc": 3.52}, "lowest_mixture_of_other_formulas": [{"formula": "Ce3TcN6", "space_group": "Cmc2_1", "share_of_atoms": 0.476, "formation_energy_eV_per_atom": -1.249, "structure_is_from": "Alexandria"}, {"formula": "Ba2TcN3", "space_group": "P-1", "share_of_atoms": 0.286, "formation_energy_eV_per_atom": -0.84, "structure_is_by_analogy": true}, {"formula": "Ba2Tc2N5", "space_group": "P1", "share_of_atoms": 0.214, "formation_energy_eV_per_atom": -0.618, "structure_is_from": "Alexandria"}, {"formula": "N2", "space_group": "Pa-3", "share_of_atoms": 0.024, "formation_energy_eV_per_atom": -0.016, "structure_is_from": "the Materials Project"}], "energy_above_that_mixture_meV_per_atom": -7}, "notes_on_the_results": {"notes": ["Through its 8 N, Ba shares faces with 2 Ce, edges with 4 Ba, 2 Ce and 3 Tc, and corners with 2 Ba, 4 Ce and 2 Tc. Through its 8 N, Ce shares faces with 2 Ba, edges with 2 Ba, 4 Ce and 4 Tc, and corners with 4 Ba and 2 Ce. Through its 4 N, Tc shares edges with 3 Ba and 4 Ce, and corners with 2 Ba.", "The band gap is indirect, from the zone-boundary point k = (0.5, 0.5, −0.5) to Γ. The least direct gap lies at Γ. Here k is in the reciprocal axes of the conventional cell."]}, "run_times": {"relaxation_and_ground_state": ["The learned potential PET-MAD, first guess at the structure, which DFT may not use (14 atoms): 26 s on 4 vCPUs (Intel Xeon).", "r²SCAN single point (14 atoms, 36 k-points, spin-polarised): 40 s on 4 vCPUs (Intel Xeon).", "r²SCAN single point, 16 runs (spin-polarised): from 41 s (14 atoms, 144 k-points, light settings) to 12 min (14 atoms, 360 k-points) on 16 vCPUs (Intel Xeon), summing to 36 min.", "r²SCAN relaxation, 5 runs (14 atoms, spin-polarised): from 4.5 min to 18 min (both of those: 72 k-points, 9 steps) on 16 vCPUs (Intel Xeon), summing to 51 min.", "r²SCAN relaxation (14 atoms, 360 k-points, spin-polarised, 7 steps): 16 min on 32 vCPUs (Intel Xeon).", "r²SCAN single point (14 atoms, 120 k-points, light settings): 43 s on 4 vCPUs (Intel Xeon).", "r²SCAN single point, 5 runs (spin-polarised): from 33 s (14 atoms, 160 k-points) to 97 s (28 atoms, 80 k-points, light settings) on 16 vCPUs (Intel Xeon), summing to 6.0 min.", "r²SCAN relaxation, with its SCF unconverged (14 atoms, 360 k-points, spin-polarised): 4.7 min on 16 vCPUs (Intel Xeon).", "r²SCAN single point with band energies, 2 runs (14 atoms, 160 k-points, spin-polarised): 51 s (bands at 172 k-points) and 52 s (bands at 29 k-points) on 16 vCPUs (Intel Xeon).", "Together these used 35 vCPU-hours."]}}